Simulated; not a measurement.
{"formula": "Fe2(SeO3)3", "space_group": "P6_3/m", "property": "relaxed structure and ground state", "method": {"name": "r²SCAN+D3", "program": "dft", "in_general": "The crystal is relaxed with density functional theory in a plane-wave PAW code, using r²SCAN+D3, with spin. That is r²SCAN, a meta-GGA functional, with the D3(BJ) correction for dispersion forces. DFT starts from a learned potential's guess (PET-MAD or PET-OMat) where that lies near the starting structure, and from the starting structure too where the guess goes far. A few collinear magnetic orders are tried wherever a moment survives, and the relaxation keeps the starting symmetry unless such an order lowers it. All this is at 0 K, for perfectly ordered crystals, without zero-point energy, spin–orbit coupling or a Hubbard U. D3 adds an attraction between pairs of atoms, whose strength goes by their elements and their numbers of neighbours. It is used with Becke–Johnson damping and without its three-body term. D4 has one, but its pair terms differ too, since they depend on charges and have other fitted numbers. In the binding between layers, chains or molecules, that difference outweighed the triples in about half of 38 crystals that we compared. For some elements the pairs' strength can change abruptly with the number of neighbours, which put steps of up to 75 meV per atom in the energies of their measured crystals as we scaled the cells. Such steps turned up with Cr, Mn, Fe, Co, Ni, Ge, Mo, Tc, Ru, Pd, In, Sn, W, Re, Tl and Pb, though seldom with some of them."}, "notes": ["The dispersion term of r²SCAN+D3 can change abruptly with an atom's number of neighbours. As we scaled measured crystals' cells, this put steps of up to 43 meV per atom in the energies of some with Fe. We didn't check this crystal or its elements' references for such a step. One could make its cell and energy wrong."], "caution": "Some of these results are doubtful; see the notes after them.", "structure": {"cell": {"a": 7.843, "c": 7.332}, "sites": [["Fe", "4f", "1/3", "2/3", 0.0461], ["Se", "6h", 0.302, 0.0331, 0.25], ["O", "6h", 0.1176, 0.5214, 0.25], ["O", "12i", 0.1825, 0.7667, 0.5705]], "relaxed_in": "r²SCAN+D3", "starting_structure": "a measured one from the Crystallography Open Database", "before_relaxation": {"space_group": "P6_3/m", "cell": {"a": 7.872, "c": 7.326}, "sites": [["Fe", "4f", "1/3", "2/3", 0.0461], ["Se", "6h", 0.3037, 0.0338, 0.25], ["O", "6h", 0.1197, 0.5204, 0.25], ["O", "12i", 0.1794, 0.7627, 0.5707]]}}, "values": {"volume_Å3_per_atom": 13.95, "density_g_per_cm3": 4.19, "formation_energy_eV_per_atom": -1.117, "band_gap_eV": 2.0, "least_direct_gap_eV": 2.03, "magnetic_order": "antiferromagnetic", "net_spin_moment_μB_per_formula_unit": 0.0, "largest_atomic_spin_moment_μB": 3.83}, "measured": ["Measured at an unlisted temperature: a = 7.872 Å and c = 7.326 Å (Kovrugin et al., The Journal of Physical Chemistry C, 2016; COD 1542288). The relaxed volume is 0.7% smaller. In the measured cell, the relaxed fractional coordinates put every atom within 0.03 Å of its measured place."], "notes_on_the_results": {"notes": ["Relaxed Fe₂(SeO₃)₃: space group P6_3/m, 28 atoms in the primitive cell, 13.95 Å³ per atom, 4.19 g/cm³", "Neighbours: Fe has 6 O (3 at 1.92 and 3 at 2.11 Å) [FeO₆ octahedron, uneven bonds, angles 76 to 102°]. Se has 3 O (2 at 1.69 and 1 at 1.73 Å) [SeO₃ trigonal pyramid]. O1 has 1 Se at 1.73 Å and 2 Fe at 2.11 Å. O2 has 1 Se at 1.69 Å and 1 Fe at 1.92 Å (Se–O–Fe 143°). The shortest Fe–Fe distance is 2.99 Å.", "Formation energy: −1.117 eV per atom, from ferromagnetic bcc Fe (space group Im-3m), trigonal Se (space group P3_121) and O₂ molecules.", "D3's coefficients for Fe aren't steady in this crystal. As its lengths go from 85% to 102%, their change moves D3's energy by 9.7 meV per atom, by the program s-dftd3. In our tests of HSE06+D3, crystals in which it moved by over 8 meV per atom typically came out 2% larger in volume than in r²SCAN+rVV10, and others 3% smaller. So this cell and its energy may be false.", "Magnetism: antiferromagnetic, with no net moment. Spins are opposed in all of the Fe–Fe pairs at 2.99 Å. The spins form alternating (111) layers, 1.7 Å apart. The moments within atomic spheres, whose radii are about 0.4 of each atom's shortest bond and so grow with it, are Fe ±3.83, O2 ±0.09 μB.", "This is the lowest state found from 12 collinear starts. On the structure relaxed from parallel spins, rougher runs with fewer k-points give the states these energies in meV per Fe, by the share of Fe–Fe pairs that are opposed: this order (all at 2.98 Å, all at 4.35 Å and none at 4.58 Å), −38; all at 2.98 Å, all at 4.35 Å and 1/3 at 4.58 Å, −35; none at 2.98 Å, all at 4.35 Å and half at 4.58 Å, −34; all at 2.98 Å, all at 4.35 Å and 2/3 at 4.58 Å, −31; parallel, 0. With each relaxed and with the full k-points, this state lies 39 meV per Fe below parallel spins. The list leaves out further states, from −28 up.", "Band gap (r²SCAN+D3): 2.00 eV, indirect, from a point near k = (0.2, 0.1, 0.18) to Γ. At their nearest, the two edges' k-points lie 0.29 Å⁻¹ apart. The least direct gap is 2.03 eV, at a point near k = (0.16, 0.06, 0.13). Here k is in the reciprocal axes of the conventional cell."], "on_the_method": {"caveats": ["D3's coefficients for Fe aren't steady in this crystal. As its lengths go from 85% to 102%, their change moves D3's energy by 9.7 meV per atom, by the program s-dftd3. In our tests of HSE06+D3, crystals in which it moved by over 8 meV per atom typically came out 2% larger in volume than in r²SCAN+rVV10, and others 3% smaller. So this cell and its energy may be false.", "D3's coefficients change steeply with this crystal's size, which may have given it a false cell, energy, modulus or magnetic order."]}}, "run_times": {"this_calculation": ["The learned potential PET-OMat, first guess at the structure, which DFT may not use (28 atoms): 10 s on 4 vCPUs (AMD EPYC).", "r²SCAN+D3 single point, 8 runs (28 atoms): from 20 s (3×3×3 k-mesh, light settings) to 63 s (3×3×3 k-mesh, spin-polarised, light settings) on 4 vCPUs (Intel Xeon), summing to 5.5 min.", "r²SCAN+D3 single point, 9 runs (spin-polarised): from 14 s (56 atoms, 24 k-points, light settings) to 45 s (56 atoms, 32 k-points, light settings) on 16 vCPUs, summing to 3.7 min.", "r²SCAN+D3 relaxation, 2 runs (28 atoms, spin-polarised): 16 s (36 k-points, 6 steps) and 24 s (3×3×3 k-mesh, 8 steps) on 16 vCPUs.", "r²SCAN+D3 single point with band energies, 3 runs (28 atoms, 5×5×5 k-mesh, spin-polarised): from 22 s (bands at 46 k-points) to 44 s (bands at 58 k-points) on 16 vCPUs, summing to 91 s.", "s-dftd3, D3 dispersion energies at several volumes (28 atoms): 2 s on 4 vCPUs (Intel Xeon).", "Together these used 1.9 vCPU-hours."]}}